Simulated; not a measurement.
{"formula": "Tm3B5O12", "space_group": "Pmna", "property": "point defect", "of": {"defect": "Tm vacancy", "site": ["Tm", "8i", 0.1354, -0.0019, 0.3065]}, "method": {"name": "HSE06 supercell at one k-point, with the atoms held where r²SCAN left them after a search in PBEsol, and corrected for its size", "program": "VASP 6.6.1, with our DFT code for the band gap and the permittivities, and pydefect 0.10.1 for the correction"}, "notes": ["Only the nearest neighbours are listed, so longer bonds may be left out.", "The remaining notes are on the crystal's structure and ground state.", "The measured crystal that matches it was made under high pressure, and may be only metastable at normal pressure.", "Tm is calculated as trivalent, with its 4f electrons held in the core, so their moment and levels are left out. Its PAW file is pslibrary's, regenerated with an added f projector that was set by agreement with VASP.", "Tm's empty 4f level may really lie below the conduction band, and narrow the gap.", "The gap in r²SCAN is usually too narrow, unless a real 4f level lies inside it."], "caution": "Some of these results are doubtful; see the notes after them.", "structure": {"cell": {"a": 12.742, "b": 4.57, "c": 12.422}, "sites": [["Tm", "4e", 0.1323, 0, 0], ["Tm", "8i", 0.1354, -0.0019, 0.3065], ["B", "4f", 0.3384, 0.5, 0], ["B", "4h", 0, 0.4568, 0.6263], ["B", "4h", 0, 0.4625, 0.8505], ["B", "8i", 0.2019, 0.4678, 0.1509], ["O", "4g", 0.25, 0.3403, 0.25], ["O", "4h", 0, 0.2417, 0.93], ["O", "4h", 0, 0.2401, 0.3602], ["O", "4h", 0, 0.3035, 0.7385], ["O", "8i", 0.095, 0.3394, 0.1452], ["O", "8i", 0.0959, 0.3347, 0.5742], ["O", "8i", 0.2042, 0.2212, 0.8483], ["O", "8i", 0.2332, 0.3087, 0.4356]], "relaxed_in": "r²SCAN", "starting_structure": "a measured one from the Crystallography Open Database"}, "values": {"stable_charges": null, "transition_levels": null}, "ground_state": {"method": "r²SCAN", "program": "our DFT code", "energy_above_hull_meV_per_atom": 5, "magnetic_order_without_4f_moments": "none"}, "notes_on_the_results": {"notes": ["Charges from +3 to −3 were calculated, in a supercell of 160 atoms whose images lie 9.1 Å apart. There, at one mean-value k-point, away from Γ, VASP relaxed 72 defect structures with PBEsol, and then, with r²SCAN, the best at each charge that the defect held. A relaxation stops, often at its first step in the second functional, once it is predicted to gain under 4 meV more in the first or 8 meV in the second, and that gain is counted. One that runs out of steps may have up to 50 meV left. The size correction (after Kumagai and Oba) uses a static permittivity of 9.5 to 10.0 by axis. Of two sites it is on the one that is lowest at a charge of −3, by 1.38 eV in PBEsol. Its other charges were started only there, and on another site its levels may differ.", "The defect's levels aren't settled, since at a charge of +3 and +1 a run didn't finish or didn't settle. The study goes on without counting those runs of the defect, so none of the numbers below is settled. That leaves no calculated state at a charge of +3 and +1, though one there may be stable. It may lie far lower, so any formation energy below may be far too high, and any charge beyond those that were calculated is a guess.", "VASP then ran HSE06 on four of the defect's structures and on the perfect cell, with the atoms held. Those are the states that were stable in r²SCAN or might become so, and the hybrid hasn't tested any other charge. The valence-band top is the perfect cell's highest level, moved by r²SCAN's step from its k-point to the true top, and the gap of 7.2 eV is HSE06's by our DFT code. The 4f electrons of Tm are held in the core, so any band edge, level or trapping that they would bring is left out.", "As the Fermi level rises through the gap, the defect's charge goes from +2 to 0, then −2, then −3. (+2/0) isn't settled: at a charge of +1, a state that holds its electron may be missing. Whatever that state's energy, the charges +2 and 0 cross 0.29 eV above the valence-band top and 6.88 eV below the conduction-band bottom. The charge of 0 may not be stable at all, since the state at a charge of +1 may lie lower. (0/−2) isn't settled: at a charge of −1, a further hole may well be held like the one before it, but this method can't show by how much. Whatever that state's energy, the charges 0 and −2 cross 1.86 eV above the valence-band top and 5.30 eV below the conduction-band bottom. The charge of 0 may not be stable at all, since the state at a charge of −1 may lie lower. (−2/−3) lies 2.13 eV above the valence-band top and 5.04 eV below the conduction-band bottom.", "Counting from the valence-band top, the study from r²SCAN's energies, in the same gap, has (+2/0) unsettled at 0.28 eV; (0/−2) unsettled at 1.45 eV; (−2/−3) at 2.89 eV. That study's energy at a charge of −2 isn't plain r²SCAN's, whose self-interaction tends to spread a carrier. The trapped hole's energy is taken from its orbital, as calculated in the same structure without that carrier.", "At a charge of −3, its 8 nearest O (at first 2.16 to 2.59 Å away) move about 0.1 Å outwards. At a charge of −2, with one unpaired electron and 79% of the atoms' spin on one O, its 8 nearest O (at first 2.16 to 2.59 Å away) move by up to 0.2 Å outwards. At a charge of 0, with one unpaired electron and 69% of the atoms' spin on one O, one O atom nearby moves 1.9 Å, and then has 1 O at 1.36 Å. At a charge of +2, with one unpaired electron and 69% of the atoms' spin on one O, one O atom nearby moves 1.8 Å, and then has 1 O at 1.36 Å, and 4 atoms have between them formed 2 O–O bonds of 1.36 to 1.51 Å.", "At a charge of 0, HSE06 leaves a force of 1.1 eV/Å, net of any in the perfect cell, on an atom, so that state might gain up to some tenths of an eV by relaxing. With self-interaction taken out, the study in r²SCAN traps a hole 2.89 eV from the valence-band top, at a charge of −2. Methods can differ by half an eV or more on such a carrier, even on one structure.", "At a charge of +1 at least one starting structure didn't settle, or rearranged the whole cell, and is left out. At a charge of −1 or above, the vacancy's holes can bond the anions around it in many ways. So further starting structures brought those anions together, or moved one towards the empty site. The most promising new structures, if any, were also relaxed in r²SCAN, and count where it finds them clearly lower. A still lower one isn't ruled out."], "on_the_method": {"known_error": "This sort of defect wasn't checked systematically, but donors' levels deeper than 0.1 eV were 0.3 eV from measured ones on average, and anion vacancies' 0.5 eV."}}, "run_times": {"this_property": ["Our DFT code, r²SCAN single point (80 atoms, 12 k-points): 19 s on 16 vCPUs (AMD EPYC).", "Our DFT code, HSE06 single point with band energies (80 atoms, 8 k-points, bands at 2 k-points): 4.8 min on 32 vCPUs (AMD EPYC).", "Our DFT code, r²SCAN single point with band energies (80 atoms, 32 k-points, bands at 4 k-points): 20 s on 16 vCPUs (AMD EPYC).", "Our DFT code, r²SCAN DFPT Γ-point phonons, permittivity and Born charges with their ground state (80 atoms, 12 k-points): 60 min on 16 vCPUs (AMD EPYC).", "pydefect, finite-size charge corrections, 86 runs: 2 to 12 s each on 4 vCPUs (AMD EPYC), summing to 5.4 min.", "Its runs, timed or not, include those on the perfect crystal, and the semilocal search for the defect's structures."]}}